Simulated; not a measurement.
{"formula": "Ag3AuSe2", "space_group": "R32", "property": "piezoelectric response", "method": {"name": "r²SCAN, from the Berry phases and stresses of strained cells, the Born charges and the vibrations at Γ, at 0 K", "program": "dft", "known_error": "In our tests of r²SCAN on three crystals like wurtzite, d₃₃ was 2 to 20% from the measured one, and a soft crystal's coefficients, or those whose electrons' and atoms' parts largely cancel, can be much further off."}, "notes": ["The coefficients are the independent ones of one domain, in Voigt's notation, with x along a and y in the plane of a and b. e is for a held strain, and d for a free crystal. Both change sign in the inverted crystal.", "The values leave out spin–orbit coupling.", "The remaining notes are on the crystal's structure and ground state.", "r²SCAN puts Cu's and Ag's filled d levels too high, so such a compound's gap is typically 0.6 to 1.1 eV too narrow, and can close."], "caution": "Some of these results are doubtful; see the notes after them.", "structure": {"cell": {"a": 7.378, "c": 8.516}, "sites": [["Ag", "9d", 0.7017, 0, 0], ["Au", "3b", 0, 0, 0.5], ["Se", "6c", 0, 0, 0.2092]], "relaxed_in": "r²SCAN", "starting_structure": "a calculated one from the Alexandria database"}, "values": {"largest_longitudinal_e_C_per_m2": 0.21, "largest_longitudinal_d_pC_per_N": 13.5, "largest_shear_d_pC_per_N": 28.7, "size_of_hydrostatic_d_pC_per_N": 0.0, "largest_longitudinal_g_mV_m_per_N": 97.5, "largest_thickness_coupling_k2_percent": 0.5, "largest_shear_thickness_coupling_k2_percent": 4.7, "largest_clamped_film_e31f_C_per_m2": 0.42, "largest_harvesting_figure_GPa": 1.3, "e_C_per_m2": {"e11": 0.21, "e14": -0.11}, "d_pC_per_N": {"d11": 13.5, "d14": -13.6}, "elastic_constants_GPa": {"C11": 64.8, "C12": 50.9, "C13": 48.3, "C33": 156, "C44": 4.9, "C14": -1.6}}, "ground_state": {"method": "r²SCAN", "program": "dft", "energy_above_hull_meV_per_atom": 34, "magnetic_order": "none"}, "notes_on_the_results": {"notes": ["Those differ slightly, which adds to the error of any difference between the runs, and can by itself fail a check.", "The longitudinal e is largest in size along a, at +0.21 C/m². Of that, −0.44 comes from the electrons with the atoms held, and +0.65 from the atoms' shifts, to which the vibration at 117 cm⁻¹ (64% Se and 36% Ag, by kinetic energy) gives +0.64.", "A plate's most nearly longitudinal thickness vibration has a coupling k² of up to 0.5%, with the plate's normal along a. Along it, the static permittivity with the cell held is 14.9, and the stiffness against stretching is 65 GPa. A shear thickness vibration's k² is up to 4.7%, with the normal along (x, y, z) = (0.00, −0.99, 0.11). Its motion is along (x, y, z) = (1.00, 0.00, 0.00), with an e of 0.22 C/m² in size and a stiffness at zero field of 7.3 GPa. The static permittivity along that normal is 15.0.", "In a film that its substrate holds in the plane, the transverse coefficient e₃₁,f, which is the charge on its faces for a stretch in the plane, is up to 0.42 C/m² in size, with the film's normal along a. With that normal, e₃₁,f is −0.42 C/m² for a stretch along (x, y, z) = (0.00, 0.93, 0.37), against −0.11 for one across that. Of the −0.42, +0.67 comes from the electrons with the atoms held, and −1.09 from the atoms' shifts, which follow the vibration at 117 cm⁻¹ (64% Se and 36% Ag, by kinetic energy). The harvesting figure e₃₁,f²/ε is up to 1.3 GPa, with the normal along a, where the film's relative permittivity is 14.9.", "In size, the largest longitudinal d is 13.5 pC/N, along a. The largest voltage coefficient g of a plate with electrodes on its faces, which is d over the free crystal's permittivity, both along its normal, is 97.5 mV m/N, along a. The largest shear coefficient of any cut is 28.7 pC/N in size, with the field along (x, y, z) = (0.00, −0.97, 0.23), and the shear in a plane that contains the field. The crystal isn't polar, so an equal pressure on all sides gives no polarisation.", "The remaining notes are on the crystal's structure and ground state.", "The crystal lies 34 meV per atom above another structure of this formula, a measured one (COD 9004898) in space group I4_132."]}, "run_times": {"this_property": ["r²SCAN DFPT Γ-point phonons, permittivity and Born charges with their ground state (6 atoms, 275 k-points, further k-points of its own for the field's response): 2.9 min on 16 vCPUs (Intel Xeon).", "r²SCAN single point with Berry-phase polarisation, 4 runs (6 atoms, 9×9×9 k-mesh): 15 to 34 s each on 4 vCPUs (AMD EPYC), summing to 1.8 min.", "r²SCAN single point with Berry-phase polarisation (6 atoms, 9×9×9 k-mesh): 78 s on 4 vCPUs (AMD EPYC).", "Together these used 59 vCPU-minutes."]}}